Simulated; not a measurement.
{"formula": "ZnGa2S4", "space_group": "I-4", "property": "the gap in a hybrid that is tuned to an exact condition in this crystal", "method": {"name": "an optimally tuned hybrid, starting from the crystal as relaxed in r²SCAN", "program": "Our DFT code; Quantum ESPRESSO 7.5 and the patched development version 8.0dev_s227 for the tuning; Wannier90 4.0.3", "run_in": "an optimally tuned hybrid with spin–orbit coupling", "in_general": "It is a PBE-based variant of Wing et al.'s hybrid (arXiv:2012.03278). Exact exchange has a share 1/ε∞ at long range. At short range it is tuned until removing an electron from a valence Wannier function costs its level's depth. Elements beyond Ni bring spin–orbit coupling. On 16 simple solids' measured cells, ours missed measured gaps by 0.13 eV on average, 0.4 at worst, allowing for omitted zero-point motion. Quantum ESPRESSO gives the energies, Wannier90 the function, pydefect the images' term and our DFT code the bands. Our own scripts find the share and the function's level and spread, and take spin–orbit coupling and off-mesh edges from a simpler hybrid.", "caveats": ["With r²SCAN's permittivity in place of a hybrid's, this version's gaps lay 0.1 eV under the published method's on average in 16 solids, and 0.3 eV under at most."]}, "notes": ["The crystal as relaxed in r²SCAN was calculated, with no atom moved, in a hybrid based on PBE whose share of exact exchange changes smoothly with the distance between electrons, from one value to another, and is half-way at 1.3 Å. That distance, set by a range parameter of 0.2 per bohr, is held fixed. Quantum ESPRESSO and Wannier90 tuned the share, and our DFT code gave the bands."], "structure": {"cell": {"a": 5.311, "c": 10.399}, "sites": [["Zn", "2a", 0, 0, 0], ["Ga", "2b", 0, 0, 0.5], ["Ga", "2c", 0, 0.5, 0.25], ["S", "8g", 0.241, 0.2503, 0.6301]], "relaxed_in": "r²SCAN", "starting_structure": "a calculated one from the Materials Project"}, "values": {"band_gap_by_the_optimally_tuned_hybrid_in_eV": 4.04, "excess_of_the_least_direct_gap_over_the_band_gap_by_the_optimally_tuned_hybrid_in_eV": 0, "tuned_share_of_exact_exchange_at_short_range_in_%": 29.2, "spread_of_the_Wannier_function_that_it's_tuned_on_in_Å²": 2.03}, "notes_on_the_results": {"notes": ["At long range the share is 18.2%, the inverse of the electronic permittivity, which by perturbation theory in r²SCAN is 5.51, the mean of the principal values 5.47, 5.47 and 5.58.", "The share at short range was tuned on a Wannier function of the topmost isolated valence bands (17 per formula unit). Of the functions nearest to S, which make up 98% of the levels near the valence top, it had the highest mean level in a first trial. Its centre is at S, and its spread is 2.03 Å².", "In exact theory, taking an electron out of the highest filled level costs just that level's depth. A solid's bands are too spread out to show whether a hybrid obeys this, so it is asked of the function. In a cell of 35 atoms, with 0.42 eV added for the hole's periodic images, taking the electron out cost 0.05 eV more than the depth at a share of 27%, and 0.04 eV less than the depth at a share of 31%. A straight line through those gives the tuned share, 29.2%. An error of a tenth in the images' term would move that by 1.9 points.", "Band gap in the tuned hybrid, with spin–orbit coupling: 4.04 eV, direct, at Γ. Without the coupling the band gap is 4.07 eV."]}, "run_times": {"this_calculation": ["Our DFT code, r²SCAN DFPT permittivity and Born charges with their ground state (7 atoms, 5×5×5 k-mesh, further k-points of its own for the field's response): 11 s on 16 vCPUs (AMD EPYC).", "pydefect, image-charge correction: 1 s on 4 vCPUs (Intel Xeon).", "Our DFT code, PBE0 single point with band energies (7 atoms, 75 k-points, bands at 5 k-points): 27 s on 16 vCPUs (AMD EPYC).", "Our DFT code, range-separated hybrid single point (7 atoms, 75 k-points): 23 s on 16 vCPUs (AMD EPYC).", "Our DFT code, r²SCAN+SOC single point with band energies (7 atoms, 36 k-points, with a search for the band edges over many further k-points): 15 s on 4 vCPUs (Intel Xeon 6975P-C).", "Our DFT code, PBE0+SOC single point (7 atoms, 75 k-points): 53 s on 16 vCPUs (AMD EPYC)."]}}